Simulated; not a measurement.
{"formula": "Ba3MgTa2O9", "space_group": "P-3m1", "property": "refractive index and optical absorption", "method": {"name": "r²SCAN by independent particles, moved to HSE06's gap, without excitons, local fields, phonons or spin–orbit coupling", "program": "dft", "known_error": "In our tests on 54 crystals with direct gaps over 1.2 eV, it missed the refractive index measured below the gap by 3% on average, while Abbe numbers were about a quarter too high, and absorption near the edge was often only half the measured."}, "notes": ["The onsets share the error of HSE06's gap. In our tests on 35 oxides of early transition metals to which it gave over 4 eV, HSE06's gap was always wider than the measured one, mostly an edge of absorption, by 1.0 eV on average.", "The remaining notes are on the crystal's structure and ground state.", "In a wide-gap oxide of Ti, V, Nb, Ta, Mo or W, the gap in r²SCAN is typically 0 to 15% below the measured edge of absorption, by our tests."], "caution": "Some of these results are doubtful; see the notes after them.", "structure": {"cell": {"a": 5.781, "c": 7.102}, "sites": [["Ba", "1a", 0, 0, 0], ["Ba", "2d", "1/3", "2/3", 0.3363], ["Mg", "1b", 0, 0, 0.5], ["Ta", "2d", "1/3", "2/3", 0.823], ["O", "3e", 0.5, 0, 0], ["O", "6i", 0.1719, 0.8281, 0.6752]], "relaxed_in": "r²SCAN", "starting_structure": "a measured one from the Crystallography Open Database"}, "values": {"refractive_index_at_long_wavelengths": 2.03, "electronic_permittivity": 4.14, "refractive_index_at_589_nm": 2.07, "refractive_index_at_589_nm_by_polarisation": {"across c": 2.08, "along c": 2.06}, "birefringence_at_long_wavelengths": 0.017, "birefringence_at_589_nm": 0.019, "abbe_number": 37, "onset_of_direct_absorption_at_1_per_μm_eV": 5.22, "onset_above_band_gap_eV": 0.34, "onset_of_direct_absorption_at_10_per_μm_eV": 5.57, "direct_absorption_at_589_nm_per_μm": 0, "efficiency_of_an_ideal_solar_cell_0.5_μm_thick_by_direct_absorption_percent": 0.0}, "ground_state": {"method": "r²SCAN", "program": "dft", "energy_above_hull_meV_per_atom": 0, "magnetic_order": "none"}, "notes_on_the_results": {"notes": ["Every transition is moved up by 1.00 eV, which makes the least direct gap 5.07 eV, as in HSE06. The band gap in HSE06 is 4.88 eV, and without phonons nothing is absorbed between the two.", "The transition across r²SCAN's least direct gap, at Γ, is weak: its Kane energy 2|p|²/m is 0.15 eV, as a mean over polarisations (0.23 across c and 0.00 along c). That is summed over the 2 transitions within about 0.03 eV of the lowest. The first transition at that point whose mean Kane energy is 1 eV or more lies 0.14 eV higher.", "The polarisations' onsets lie close together: their spread, from where one reaches 1 per μm to where all do, is 0.01 eV.", "Up to 12 eV, the mean ε₂, smoothed, has peaks of 6.1 at 7.3 eV and 5.2 at 11.0 eV.", "Spin–orbit coupling, which is left out, narrows the least direct gap by 0.13 eV, and may move the onsets by as much."]}, "run_times": {"this_property": ["HSE06 single point with band energies (15 atoms, 36 k-points, bands at 1 k-point): 30 s on 16 vCPUs (Intel Xeon).", "r²SCAN single point with independent-particle optics, 2 runs (15 atoms, 100 k-points): 19 s (1 k-point for the optics, 52 empty bands) and 12 min (70 empty bands) on 4 vCPUs.", "Together these used 58 vCPU-minutes."]}}